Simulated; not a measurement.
{"title": "Selective deposition: Ru(tmm)(CO)₃ [tricarbonyl(trimethylenemethane)ruthenium] on a layer of the inhibitor OctPO₃H₂ [octylphosphonic acid] on methylated amorphous SiO₂ (a model of SiOCH), with 2.8 Si–CH₃ and 1.4 OH per nm²", "layer": {"each_molecule_binds_by": "OctPO₃H₂ + OH* → PC₈H₁₈O₃* + H₂O", "molecules_in_the_full_cell": 1, "molecules_per_nm2": 0.7, "note": "The layer is taken as given here, whether or not it would form and last at a process's temperature."}, "notation": "A star marks what is bound to the surface, and an inhibitor's group is written as its formula in square brackets.", "series": [{"series": "Selective deposition: Ru(tmm)(CO)₃ [tricarbonyl(trimethylenemethane)ruthenium] on a layer of OctPO₃H₂ [octylphosphonic acid] on each surface", "what_changes": "the surface"}, {"series": "Selective deposition: each precursor on a layer of OctPO₃H₂ [octylphosphonic acid] on methylated amorphous SiO₂ (a model of SiOCH), with 2.8 Si–CH₃ and 1.4 OH per nm²", "what_changes": "the precursor"}, {"series": "Selective deposition: Ru(tmm)(CO)₃ [tricarbonyl(trimethylenemethane)ruthenium] on a layer of each inhibitor on methylated amorphous SiO₂ (a model of SiOCH), with 2.8 Si–CH₃ and 1.4 OH per nm²", "what_changes": "the inhibitor"}], "method": {"slab": "The slab was cut from a glass that the learned potential PET-MAD-S 1.6 quenched from the melt, and that r²SCAN+rVV10 relaxed to zero stress. Its lower part is held, and the cut bonds there are capped with H or OH. That potential chose which silanols to condense, and CH₃ then took the place of four of the six OH that were left. One OH lies in the open, and the other is sheltered, on a Si that also bears a CH₃. r²SCAN+rVV10 relaxed that, and found none of a learned potential's annealed forms lower. Learned potentials proposed the layer's packing. For this record DFT relaxed all but the 34 held atoms of the slab's 137 (Si₂₉PC₁₂H₃₇O₅₈), in a periodic cell of 12.05 by 12.04 Å at 91° (1.45 nm²) that is 30 Å high.", "dft": "Plane-wave PAW DFT, with a cutoff of 540 eV (around which the plane waves fade out), the Γ point alone, Gaussian smearing of 0.01 eV and a dipole correction. Each gas is one molecule in a box, at the same cutoff. Structures were converged on r²SCAN+rVV10's own forces, to 0.05 eV/Å, or at worst 0.1, unless a doubt says otherwise, by our optimiser, in which a learned potential only chooses the next point. Each energy is then a single point with a search for lower electronic states, magnetic ones included. The values in HSE06-D3(BJ), optB88-vdW, rev-vdW-DF2 and ωB97M-V are such single points on r²SCAN+rVV10's structures, and not those methods' own minima or saddles.", "search": "The structures were proposed by the potential PET-MAD (PET-MAD-S 1.6, learned from r²SCAN without spin), with D3(BJ) added. For binding, the whole precursor was dropped on the layer from up to 32 starts, and the lowest were briefly annealed with the layer. A reaction's own start counts as bound too, unless the potential's way in to it has a hump that would hinder it. A lower start behind such a hump is noted, or listed as a reaction if it binds by over 1.8 eV. Each search's energies count from the lowest, in DFT, of a few forms of the layer alone, among them any lower one that it had itself made. These reactions were searched, unless a note says otherwise: the sort that is fastest on the clean face and up to two others, at the roomiest places that the layer leaves, and the likeliest of a few sorts of attack on the inhibitor. For each, the precursor was lowered into the layer from up to 32 starts, held with its bonds half made, and annealed. The lowest structures were climbed to saddles, or scanned along those bonds. Where the top was low, the precursor was also drawn back out by stages, to look for a higher point on its way in. DFT then converged the best path's top and its products, but didn't follow the path between them. A saddle has a negative curvature in DFT along the reacting bonds, and may have soft unstable motions besides. Where none was reached, the top is a structure that springs held, without the springs' energy, which can lie above or below the true saddle. Where the way in has a top too, the values are for the one whose free energy at 500 K is estimated to be higher, and each rate takes whichever is higher by its own method and temperature. A second learned potential also annealed some of the best structures, and its structure is used where DFT found that clearly lower. A lower pose or path, or another reaction altogether, may exist.", "states": "All of these are r²SCAN+rVV10's, unless a key names another method. An atom's number is its place in the cell, and a bonded neighbour is any atom within about 1.3 times the sum of the covalent radii, which at a saddle can be a mere contact. Energies count from the surface before the step, with any arriving gas far away. A slab's gap and edges are those of the whole thin slab at its k-points, surface states and underside included, so they aren't the material's own. The dipole is the whole cell's, and is positive where its positive end is on top. The room above a site is the mean distance to the inhibitors' nearest heavy atom from points 1.5, 3 and 4.5 Å above it, each counted up to 6 Å. Positions are those of the precursor and the atoms that hold it, with the vacuum along +z.", "rates": "Rates are by transition-state theory, from each named method's energies on r²SCAN+rVV10's structures, with a value for each temperature. The spread is the range of the methods' logarithms. rev-vdW-DF2 and optB88-vdW are close kin, so their agreement shows little. Gases are ideal, with their translation, rigid rotation, symmetry number and spin. Estimated vibrations come from a rule of ours, which turns a gas's rigid motions into soft vibrations and is fitted to calculated ones, so their prefactors are only typical ones. On 919 calculated states, most of them outside that fit, it misses the free energy's thermal part by 12% on average (about 13-fold in a rate at 280 °C), and by far more with bulky ligands, so it's shifted to match a like calculated state where there is one. For a bulky precursor that is bonded or reacting on an insulator's layer, that shift instead comes from fits of ours to how tightly its structure is held, made on about 4,000 calculated states. With each face left out in turn, they miss those states' thermal part by 5% on average (about threefold in a rate at 250 °C). They're less sure in the most crowded states, and at a top that is no saddle. Every site is taken to cover 0.2 nm², to match the calculated one, to ignore its neighbours and to trap each molecule that strikes it while it's empty. Desorption follows from that by detailed balance. “At once” marks a constant over kT/h, about 10¹³ s⁻¹, where this theory fails and no spread is given. A reaction's rate is how fast an unreacted site is converted for good, if that were its only reaction. A product can fall back until its by-product leaves, or until a further step uses it up, which is assumed to take a second. Only the time that a site spends unreacted is counted, so a rate can exceed that step's. The rate includes the wait for a molecule, so it can't exceed the collisions, and methods that all reach that limit may still differ on the barrier. Tunnelling, other conformers and a weakly bound molecule's free gliding are left out, so the spread isn't the whole error. These are single steps on an ideal face, and not rates of growth."}, "known_errors": ["This method's transition states missed our check against measurements: r²SCAN+rVV10 put 18 of 19, mostly of small molecules on silicon and metals, lower against the gas than experiments do, and was off by 0.38 eV on average (76% of their mean size, or 3.7 decades in a rate at 250 °C), and rev-vdW-DF2 by 0.30 eV (59%). A second check judged r²SCAN+rVV10's mean errors by pass marks that we fixed beforehand. Its measurements are mostly of small molecules, and its desorptions mostly of weakly bound ones, near 200 K. The 55 free-energy barriers to desorption from metals were 22% off, mostly too high, which passes, but is no better than guessing one value for all (rev-vdW-DF2 was 30% off, mostly too low, and misses). Without Au and Ag r²SCAN+rVV10's error is 32%, which would miss. The 31 on bare oxides and graphite were 18% off, which passes (rev-vdW-DF2 was 29% off, and misses). The 20 prefactors of desorption were 1.5 decades off, mostly too high, which only just passes, but is no better than guessing one value for all. The 16 free-energy barriers to a first reaction on metals were 26% off, mostly too low, which misses (rev-vdW-DF2 was 26% off, mostly too low, and misses). The 14 free-energy barriers to a layer's decomposition on metals were 51% off, mostly too high, which misses, and is no better than guessing one value for all (rev-vdW-DF2 was 50% off, and misses). The worst was four times too high, in a perfect layer that left its fragments no free site, and 3 more layers gave no value. The 10 chances that a precursor reacts at a collision were 4.2 decades off, too high in 8, which misses, and is no better than guessing one value for all (rev-vdW-DF2 was 4.0 decades off, too high in 8, and misses). About half of those references are our estimates from the dose that saturates a face, whereas the calculation is for its best site. The 12 chances that H₂ or CH₄ reacts at a collision with a metal were 1.6 decades off, too high in 12, which passes (rev-vdW-DF2 was 1.0 decades off, too high in 10, and passes). The 43 full layers' densities were 27% off, which misses. On metals the outcome was right for 42 of 43 molecules that react on heating, and 18 of 27 that leave whole, which misses. Another 5 of its slowest cases hadn't ended. No rate was checked for a precursor of Mo, Ru or Hf, on a native oxide, or for any precursor on a layer.", "The layer is one packing in a small periodic cell, on an ideal slab, and a missing molecule repeats in every cell. A real layer has a range of gaps, and boundaries and dirt, and can spread aside to make room. A co-reactant can also change it, as by hydrolysing a silane's remaining ligands. So these numbers don't say whether a real film grows. No barrier in a layer has been checked against a measurement.", "Forty cases on layers were searched again, from another seed and with twice the effort. In r²SCAN+rVV10, 76 bound states moved by 0.06 eV on average (5% of the binding), and three were lower by 0.2 to 0.9 eV. 126 reactions' tops moved by 0.15 eV (13% of their mean distance from the gas's level): 12 were lower by 0.2 to 1.3 eV, and 14 higher by 0.2 to 1.0. So the fastest rate at 250 °C moved over a hundredfold on 17 of 75 faces. Both searches share their potentials and their rules for sites, and can miss the same path.", "Outside the rates, energies are electronic ones, extrapolated to no smearing, with no zero-point, thermal or entropy terms and no spin–orbit coupling. They hold for this slab and coverage, and the slab's size wasn't varied for this case.", "These are calculated steps on ideal slabs, and no forecast of whether or where a film grows, even where the methods agree. A rule that we built on such steps called 22 of 50 published cases of selective deposition rightly (44%), where always saying “no selectivity” gets 25.", "The SiOCH slab may not be in its lowest form. "], "doubts": ["This is one patch of 1.5 nm² of one glass, whose sites differ from each other and from other patches'. It has strained small rings, and hollows about 5 Å deep. Its methyls are all on top, where a real low-k film also has them inside, and often pores."], "on_the_full_layer": {"the_layer_alone": {"room_above_the_roomiest_site_Å": 4.8, "gap_eV": {"r²SCAN+rVV10": 5.84, "HSE06-D3(BJ)": 6.82}, "band_edges_from_the_vacuum_eV": {"r²SCAN+rVV10": {"highest_filled": -7.05, "lowest_empty": -1.21}, "HSE06-D3(BJ)": {"highest_filled": -7.82, "lowest_empty": -1.0}}, "dipole_e_Å": 0.02}, "binding": {"value": {"quantity": "adsorption energy of the whole precursor, which is negative where it binds", "eV": {"r²SCAN+rVV10": -0.64, "HSE06-D3(BJ)": -0.72, "optB88-vdW": -0.88, "rev-vdW-DF2": -0.57, "ωB97M-V": -0.7}, "agreement": "The slab's 5 methods with dispersion agree on the sign, and span 0.31 eV, or 48% of r²SCAN+rVV10's value."}, "held_by": "no bond or hydrogen bond, going by distances", "shortest_distances_Å": {"its H to the face's Si": 2.95}, "height_of_its_Ru_above_the_undisturbed_layer's_highest_heavy_atom_Å": -0.5, "bader_charge_of_the_bound_molecule_e": -0.01}, "reactions": [{"sort": "addition of the face's O–H to its tmm ligand and its Ru", "equation": "O–H* + Ru(tmm)(CO)₃ → O–Ru(CO)₃(tmm·H)*"}, {"sort": "loss of its CO to the gas", "equation": "Ru(tmm)(CO)₃ → Ru(tmm)(CO)₂* + CO"}, {"sort": "an attack at a lone pair of the inhibitor's O", "equation": "[C₈H₁₈O₃P]* + Ru(tmm)(CO)₃ → [C₈H₁₈O₃P]Ru(tmm)(CO)₂* + CO"}], "rates": {"celsius": [150, 250, 350], "gas_pressure_Pa": 10, "log10_collisions_with_a_site_per_second": [4.2, 4.2, 4.1], "the_whole_molecule": {"vibrations": "estimated", "entropy_of_adsorption_J_per_mol_K_at_250_C_and_1_bar": -184, "desorption": {"log10_prefactor_per_second_at_250_C": 17.6, "arrhenius_activation_energy_eV_at_250_C": {"r²SCAN+rVV10": 0.52, "optB88-vdW": 0.76, "HSE06-D3(BJ)": 0.61, "ωB97M-V": 0.58}, "log10_rate_constant_per_second": {"r²SCAN+rVV10": [11.3, 12.5, "at once"], "rev-vdW-DF2": [12.1, "at once", "at once"], "optB88-vdW": [8.4, 10.2, 11.4], "HSE06-D3(BJ)": [10.3, 11.7, 12.6], "ωB97M-V": [10.6, 11.9, 12.8], "spread": [3.7, null, null]}}, "log10_share_of_sites_taken_if_it_did_not_react": {"r²SCAN+rVV10": [-7.1, -8.3, -9.2], "rev-vdW-DF2": [-7.9, -9.0, -9.7], "optB88-vdW": [-4.2, -6.0, -7.2], "HSE06-D3(BJ)": [-6.1, -7.5, -8.5], "ωB97M-V": [-6.4, -7.8, -8.7], "spread": [3.7, 3.0, 2.5]}}, "reactions": [{"equation": "O–H* + Ru(tmm)(CO)₃ → O–Ru(CO)₃(tmm·H)*"}, {"equation": "Ru(tmm)(CO)₃ → Ru(tmm)(CO)₂* + CO"}, {"equation": "[C₈H₁₈O₃P]* + Ru(tmm)(CO)₃ → [C₈H₁₈O₃P]Ru(tmm)(CO)₂* + CO, where the inhibitor's group is in square brackets", "vibrations": "estimated", "over_its_transition_state_from_the_bound_molecule": {"log10_prefactor_per_second_at_250_C": 13.2, "arrhenius_activation_energy_eV_at_250_C": {"r²SCAN+rVV10": 1.96, "rev-vdW-DF2": 1.92, "optB88-vdW": 2.01, "HSE06-D3(BJ)": 2.01, "ωB97M-V": 1.83}, "log10_rate_constant_per_second": {"r²SCAN+rVV10": [-10.1, -5.7, -2.6], "rev-vdW-DF2": [-9.7, -5.3, -2.3], "optB88-vdW": [-10.7, -6.2, -3.1], "HSE06-D3(BJ)": [-10.8, -6.2, -3.1], "ωB97M-V": [-8.6, -4.5, -1.6], "spread": [2.2, 1.7, 1.5]}}, "log10_reverse_rate_constant_per_second": {"r²SCAN+rVV10": [7.6, 8.4, 9.0], "rev-vdW-DF2": [8.2, 8.9, 9.4], "optB88-vdW": [7.3, 8.2, 8.8], "HSE06-D3(BJ)": [7.0, 7.9, 8.6], "ωB97M-V": [5.8, 6.9, 7.7], "spread": [2.4, 2.0, 1.7]}, "desorption_of_its_by_product": {"log10_rate_constant_per_second": {"r²SCAN+rVV10": ["at once", "at once", "at once"], "rev-vdW-DF2": ["at once", "at once", "at once"], "optB88-vdW": [12.2, 12.8, 13.1], "HSE06-D3(BJ)": ["at once", "at once", "at once"], "ωB97M-V": ["at once", "at once", "at once"]}}, "log10_chance_that_a_colliding_molecule_reacts_before_it_leaves": {"r²SCAN+rVV10": [-21.4, -18.2, -16.0], "rev-vdW-DF2": [-21.8, -18.5, -16.2], "optB88-vdW": [-19.2, -16.4, -14.4], "HSE06-D3(BJ)": [-21.1, -17.9, -15.7], "ωB97M-V": [-19.2, -16.4, -14.5], "spread": [2.6, 2.1, 1.8]}, "log10_rate_per_site_per_second_if_it_were_the_only_reaction": {"r²SCAN+rVV10": [-17.2, -14.0, -11.8], "rev-vdW-DF2": [-17.5, -14.3, -12.1], "optB88-vdW": [-15.0, -12.2, -10.3], "HSE06-D3(BJ)": [-16.9, -13.8, -11.6], "ωB97M-V": [-15.0, -12.2, -10.3], "spread": [2.5, 2.1, 1.8]}}]}}, "run_times": ["annealing of the layer with the learned potential PET-MAD and D3(BJ) (137 atoms): 405 s on 16 vCPUs (AMD EPYC).", "search for the precursor's poses on the layer with the learned potential PET-MAD and D3(BJ) (154 atoms): 1,028 s on 16 vCPUs (AMD EPYC).", "search for the precursor's reaction in the layer with the learned potential PET-MAD and D3(BJ), 3 runs (154 atoms): 2,723 to 3,976 s each on 16 vCPUs (AMD EPYC).", "r²SCAN+rVV10 relaxation of a molecule in the DFT code, with the learned potential PET-MAD choosing the steps, 2 runs (2 to 17 atoms): 14 to 42 s each on 8 vCPUs (AMD EPYC).", "r²SCAN+rVV10 single point of a molecule in the DFT code, with a search for lower electronic states, 2 runs (2 to 17 atoms): 18 to 45 s each on 8 vCPUs (AMD EPYC).", "r²SCAN+rVV10 relaxation, with the learned potential PET-MAD choosing the steps, 10 runs (137 to 154 atoms): 47 to 182 s each on 16 vCPUs (AMD EPYC, Intel Xeon).", "anneals by molecular dynamics, and relaxations with a learned potential, and not DFT, 5 runs (154 atoms): 68 to 163 s each on one shared H100.", "r²SCAN+rVV10 single point, with a search for lower electronic states, 9 runs (137 to 154 atoms): 72 to 275 s each on 16 vCPUs (AMD EPYC, Intel Xeon).", "r²SCAN+rVV10 search for a saddle in the DFT code, with the learned potential PET-MAD choosing the steps, 3 runs (154 atoms): 237 to 434 s each on 16 vCPUs (AMD EPYC, Intel Xeon).", "r²SCAN+rVV10 held relaxation, with the learned potential PET-MAD choosing the steps (154 atoms): 56 s on 16 vCPUs (AMD EPYC).", "rev-vdW-DF2 single point, with a search for lower electronic states (137 atoms): 51 s on 16 vCPUs (AMD EPYC).", "optB88-vdW single point, with a search for lower electronic states (137 atoms): 37 s on 16 vCPUs (AMD EPYC).", "HSE06-D3(BJ) single point, with a search for lower electronic states (137 atoms): 174 s on 16 vCPUs (AMD EPYC).", "ωB97M-V single point, with a search for lower electronic states (137 atoms): 581 s on 16 vCPUs (AMD EPYC).", "rev-vdW-DF2 single point of a molecule in the DFT code, with a search for lower electronic states, 2 runs (2 to 17 atoms): 12 to 36 s each on 8 vCPUs (AMD EPYC).", "optB88-vdW single point of a molecule in the DFT code, with a search for lower electronic states, 2 runs (2 to 17 atoms): 10 to 38 s each on 8 vCPUs (AMD EPYC).", "HSE06-D3(BJ) single point of a molecule in the DFT code, with a search for lower electronic states (17 atoms): 16 s on one H200.", "ωB97M-V single point of a molecule in the DFT code, with a search for lower electronic states (17 atoms): 24 s on one H200.", "HSE06-D3(BJ) single point of a molecule in the DFT code, with a search for lower electronic states (2 atoms): 11 s on 8 vCPUs (AMD EPYC).", "ωB97M-V single point of a molecule in the DFT code, with a search for lower electronic states (2 atoms): 28 s on 8 vCPUs (AMD EPYC).", "rev-vdW-DF2 single points on 8 structures in the DFT code, with a search for lower electronic states (154 atoms): 326 s on 16 vCPUs (AMD EPYC).", "optB88-vdW single points on 8 structures in the DFT code, with a search for lower electronic states (154 atoms): 370 s on 16 vCPUs (AMD EPYC).", "HSE06-D3(BJ) single points on 8 structures in the DFT code, with a search for lower electronic states (154 atoms): 1,832 s on 16 vCPUs (AMD EPYC).", "a run of the DFT code that needed more memory (154 atoms): 2,889 s on 16 vCPUs (AMD EPYC).", "ωB97M-V single points on 8 structures in the DFT code, with a search for lower electronic states (154 atoms): 10,101 s on 32 vCPUs (Intel Xeon)."]}